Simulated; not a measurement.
{"formula": "Zr8ZnSn2", "space_group": "C2/m", "property": "relaxed structure and formation energy", "method": {"name": "r²SCAN", "program": "dft", "known_error": "On alloys and other crystals with few anions or none in our tests, it missed measured formation enthalpies by 0.05 eV per atom and volumes by 1.5% on average. Its competing phases and elements may have used any of our builds. Put on one zero, their energies agreed within 0.13 meV per atom in nine of ten, but about one magnetic run in fifty ended in another state."}, "notes": ["A learned potential took the relaxation's first steps, and DFT finished it. No distortion of lower symmetry was looked for, except any that an order of spins or orbitals brings, so the crystal may be unstable against one.", "The values with spin–orbit coupling rest on a further run, with no atom moved and the spins started along c. All the others leave it out.", "The hull is built from a list of measured and predicted phases of these elements, in the same method. Most of those were relaxed by a learned potential and then loosely by DFT, which in a few left the potential's cell as it was.", "In our tests the cohesive energies of 22 transition metals missed by 0.4 eV per atom on average, and a compound carries its elements' errors in proportion.", "The states at the Fermi level are averaged over about 0.1 eV.", "A label such as Zr1 counts that element's sites, in the structure's order.", "The formation energy is relative to ω-Zr (lower in r²SCAN than its usual form), hcp Zn and grey Sn.", "Our list of phases has no other structure of this formula, so none was compared.", "r²SCAN puts grey tin, the reference for Sn, about 0.1 eV per atom too far below white tin, the metal (against the real difference in Mehl et al., arXiv:2010.07168). So a metal's formation energy can be about 0.1 eV too high for each Sn atom, as our fit to measured intermetallics also finds, with a wide scatter. That changes its energy above the hull only where elemental Sn is a competing phase."], "caution": "Some of these results are doubtful; see the notes after them.", "structure": {"cell": {"a": 15.699, "b": 4.421, "c": 7.425, "beta": 109.97}, "sites": [["Zr", "4i", 0.0899, 0, 0.4454], ["Zr", "4i", 0.1793, 0, 0.9177], ["Zr", "4i", 0.3596, 0, 0.8055], ["Zr", "4i", 0.4555, 0, 0.2439], ["Zn", "2a", 0, 0, 0], ["Sn", "4i", 0.282, 0, 0.3468]], "relaxed_in": "r²SCAN", "before_relaxation": {"source": "a calculated one from the Alexandria database", "space_group": "C2/m", "cell": {"a": 15.777, "b": 4.428, "c": 7.362, "beta": 108.91}, "sites": [["Zr", "4i", 0.0894, 0, 0.4451], ["Zr", "4i", 0.1798, 0, 0.9192], ["Zr", "4i", 0.3609, 0, 0.8054], ["Zr", "4i", 0.4544, 0, 0.2491], ["Zn", "2a", 0, 0, 0], ["Sn", "4i", 0.2803, 0, 0.3485]]}}, "values": {"formation_energy_eV_per_atom": -0.262, "energy_above_hull_meV_per_atom": 108, "cohesive_energy_eV_per_atom": 5.13, "band_gap_eV": 0.0, "states_at_fermi_level_per_eV_per_atom": 1.12, "unenhanced_sommerfeld_coefficient_mJ_per_K2_per_mol_of_atoms": 2.65, "density_g_per_cm3": 7.08, "volume_Å3_per_atom": 22.02, "magnetic_order": "ferromagnetic", "kind_of_order_is_decided_in_this_method": false, "net_moment_μB_per_formula_unit": 0.93, "formation_energy_with_spin_orbit_eV_per_atom": -0.263, "band_gap_with_spin_orbit_eV": 0.0, "states_at_fermi_level_with_spin_orbit_per_eV_per_atom": 1.12, "dimensions_of_bonding": 3, "is_polar": false, "nearest_neighbours_Å": {"Zr–Zr": 3.01, "Zr–Sn": 3.03, "Zr–Zn": 3.08}, "neighbours": {"Zr1": "3 Sn (2 at 3.03 and 1 at 3.34 Å), 8 Zr at 3.07 to 3.44 Å and 1 Zn at 3.12 Å [cuboctahedron]", "Zr2": "8 Zr at 3.01 to 3.30 Å, 3 Sn (1 at 3.04 and 2 at 3.15 Å) and 1 Zn at 3.08 Å [cuboctahedron]", "Zr3": "7 Zr at 3.05 to 3.22 Å, 3 Sn (2 at 3.06 and 1 at 3.20 Å) and 2 Zn at 3.11 Å [cuboctahedron]", "Zr4": "9 Zr at 3.01 to 3.58 Å, 1 Sn at 3.07 Å and 2 Zn at 3.09 Å [cuboctahedron]", "Zn": "12 Zr at 3.08 to 3.12 Å [cuboctahedron]", "Sn": "10 Zr at 3.03 to 3.34 Å and 2 Sn at 3.55 Å [cuboctahedron]"}, "lowest_mixture_of_other_formulas": [{"formula": "Zr5ZnSn3", "space_group": "P6_3/mcm", "share_of_atoms": 0.545, "formation_energy_eV_per_atom": -0.644, "structure_is_from": "the Materials Project"}, {"formula": "Zr", "share_of_atoms": 0.394}, {"formula": "ZrZn", "space_group": "Pm-3m", "share_of_atoms": 0.061, "formation_energy_eV_per_atom": -0.322, "structure_is_from": "the Materials Project"}], "energy_above_that_mixture_meV_per_atom": 108}, "notes_on_the_results": {"notes": ["The magnetic order is undecided, since the lowest states are too close to rank with confidence. DFT often gives a metal weak moments that the real one lacks, so this one's may not be real."]}, "run_times": {"relaxation_and_ground_state": ["The learned potential PET-MAD, first guess at the structure, which DFT may not use (11 atoms): 19 s on 4 vCPUs (Intel Xeon).", "r²SCAN single point, 2 runs (11 atoms): 15 s (128 k-points, light settings) and 18 s (36 k-points, spin-polarised) on 4 vCPUs (Intel Xeon).", "r²SCAN single point, 10 runs (11 atoms): from 9 s (128 k-points, spin-polarised, light settings) to 31 s (432 k-points, spin-polarised) on 16 vCPUs (AMD EPYC), summing to 2.6 min.", "r²SCAN relaxation (11 atoms, 160 k-points, spin-polarised, 8 steps): 44 s on 16 vCPUs (AMD EPYC).", "r²SCAN single point with band energies (11 atoms, 432 k-points, bands at 282 k-points, spin-polarised): 40 s on 16 vCPUs (AMD EPYC).", "r²SCAN single point with density of states (11 atoms, 80 k-points, 640-point k-mesh for the density of states, spin-polarised): 24 s on 16 vCPUs (AMD EPYC).", "r²SCAN+SOC single point with density of states (11 atoms, 80 k-points, 640-point k-mesh for the density of states): 68 s on 16 vCPUs (AMD EPYC).", "Together these used 92 vCPU-minutes."]}}